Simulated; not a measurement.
{"formula": "AgPtO3", "space_group": "Fd-3m", "property": "relaxed structure and formation energy", "method": {"name": "r²SCAN", "program": "our DFT code", "known_error": "On oxides and halides in our tests, it missed measured formation enthalpies by 0.07 eV per atom and volumes by 1% on average. Its competing phases and elements may have used any of our builds. Put on one zero, their energies agreed within 0.13 meV per atom in nine of ten, but about one magnetic run in fifty ended in another state."}, "notes": ["A learned potential took the relaxation's first steps, and DFT finished it. No distortion of lower symmetry was looked for, except any that an order of spins or orbitals brings, so the crystal may be unstable against one.", "The values with spin–orbit coupling rest on a further run, with no atom moved and the spins started along c. All the others leave it out. In our tests on six compounds, our DFT code and VASP differed by 0.01 eV per atom on average in the coupling's effect on the formation energy.", "The hull is built from a list of measured and predicted phases of these elements, in the same method. Most of those were relaxed by a learned potential and then loosely by DFT, which in a few left the potential's cell as it was.", "In our tests the cohesive energies of 22 transition metals missed by 0.4 eV per atom on average, and a compound carries its elements' errors in proportion.", "The states at the Fermi level are averaged over about 0.1 eV.", "The formation energy is relative to fcc Ag, fcc Pt and O₂ molecules.", "Without a U, r²SCAN can turn an insulating oxide or halide with moments into a metal.", "r²SCAN can give a metal moments that are too large, or that the real one lacks, and can choose the wrong order."], "caution": "Some of these results are doubtful; see the notes after them.", "structure": {"origin_choice": 2, "cell": {"a": 10.036}, "sites": [["Ag", "16c", 0, 0, 0], ["Pt", "16d", 0.5, 0.5, 0.5], ["O", "48f", 0.4136, 0.125, 0.125]], "relaxed_in": "r²SCAN", "before_relaxation": {"source": "a guess, made by putting other elements into another crystal's structure, and relaxing or resizing it with learned potentials", "space_group": "Fd-3m", "origin_choice": 2, "cell": {"a": 9.957}, "sites": [["Ag", "16c", 0, 0, 0], ["Pt", "16d", 0.5, 0.5, 0.5], ["O", "48f", 0.411, 0.125, 0.125]]}}, "values": {"formation_energy_eV_per_atom": -0.428, "energy_above_hull_meV_per_atom": 36, "cohesive_energy_eV_per_atom": 3.84, "band_gap_eV": 0.0, "states_at_fermi_level_per_eV_per_atom": 0.54, "unenhanced_sommerfeld_coefficient_mJ_per_K2_per_mol_of_atoms": 1.28, "density_g_per_cm3": 9.22, "volume_Å3_per_atom": 12.64, "magnetic_order": "ferromagnetic", "kind_of_order_is_decided_in_this_method": true, "net_moment_μB_per_formula_unit": 1.0, "formation_energy_with_spin_orbit_eV_per_atom": -0.445, "band_gap_with_spin_orbit_eV": 0.0, "states_at_fermi_level_with_spin_orbit_per_eV_per_atom": 0.52, "dimensions_of_bonding": 3, "is_polar": false, "nearest_neighbours_Å": {"Pt–O": 1.97, "Ag–O": 2.42}, "neighbours": {"Ag": "6 O at 2.42 Å", "Pt": "6 O at 1.97 Å [PtO₆ octahedron, angles 81 to 99°]", "O": "2 Pt at 1.97 Å (128° apart) and 2 Ag at 2.42 Å"}, "shortest_distances_of_other_pairs_Å": {"Ag–Ag": 3.55, "Ag–Pt": 3.55, "Pt–Pt": 3.55}, "lowest_mixture_of_other_formulas": [{"formula": "Ag2Pt2O7", "space_group": "Fd-3m", "share_of_atoms": 0.44, "formation_energy_eV_per_atom": -0.411, "structure_is_from": "Alexandria"}, {"formula": "AgPt3O6", "space_group": "Cmmm", "share_of_atoms": 0.4, "formation_energy_eV_per_atom": -0.58, "structure_is_from": "Alexandria"}, {"formula": "AgO", "space_group": "P2_1/c", "share_of_atoms": 0.16, "formation_energy_eV_per_atom": -0.156, "structure_is_from": "the Materials Project"}], "energy_above_that_mixture_meV_per_atom": 10}, "notes_on_the_results": {"notes": ["Through its 6 O, Ag shares edges with 6 Pt, and corners with 6 Ag (Ag–O–Ag 94°). Through its 6 O, Pt shares edges with 6 Ag, and corners with 6 Pt (Pt–O–Pt 128°).", "The crystal lies 36 meV per atom above another structure of this formula, one from our own calculations in space group Cmmm. That structure has a formation energy of −0.463 eV per atom and 12.1 Å³ per atom, and is listed with 10 atoms in its primitive cell. On its own mesh of k-points, that structure's gap is zero in r²SCAN (a full calculation may find another magnetic order, and a gap that differs by about 1 eV).", "The relaxed crystal is itself among the listed phases, one built by analogy with a form of AgSbO₃.", "The Ag and Pt ions lie on a symmetry axis and, by a rough count from the net moment, may have their d level partly filled, and no run started from a Jahn–Teller distortion that alternates from ion to ion. So r²SCAN could have missed a gap that needs such a distortion, or an order of the orbitals or charges."]}, "run_times": {"relaxation_and_ground_state": ["The learned potential PET-MAD, first guess at the structure, which DFT may not use (20 atoms): 14 s on 4 vCPUs (AMD EPYC).", "Our DFT code, r²SCAN single point, 5 runs (20 atoms): from 9 s (5×5×5 k-mesh, light settings) to 16 s (4×4×4 k-mesh, spin-polarised) on 4 vCPUs (AMD EPYC), summing to 62 s.", "Our DFT code, r²SCAN single point, 11 runs (spin-polarised): from 7 s (20 atoms, 5×5×5 k-mesh, light settings) to 22 s (40 atoms, 64 k-points, light settings) on 16 vCPUs (AMD EPYC), summing to 2.4 min.", "Our DFT code, r²SCAN relaxation, 4 runs (spin-polarised): from 14 s (20 atoms, 6×6×6 k-mesh, 5 steps) to 75 s (40 atoms, 108 k-points, 6 steps) on 16 vCPUs (AMD EPYC), summing to 3.2 min.", "Our DFT code, r²SCAN single point with band energies, 2 runs (20 atoms, 8×8×8 k-mesh, spin-polarised): 11 s (bands at 45 k-points) and 16 s (bands at 5 k-points) on 16 vCPUs (AMD EPYC).", "Our DFT code, r²SCAN single point with density of states (20 atoms, 4×4×4 k-mesh, 8×8×8 k-mesh for the density of states, spin-polarised): 11 s on 16 vCPUs (AMD EPYC).", "Our DFT code, r²SCAN+SOC single point with density of states (20 atoms, 4×4×4 k-mesh, 8×8×8 k-mesh for the density of states): 42 s on 16 vCPUs (AMD EPYC).", "Together these used 1.9 vCPU-hours."]}}